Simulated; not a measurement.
{"formula": "Mn3Pd2Au3", "space_group": "P-62m", "property": "magnetic ground state among collinear orders", "method": {"name": "r²SCAN", "program": "dft", "known_error": "On metals of V to Ni other than oxides and halides in our tests, it told rightly whether a magnet has a net moment or is an antiferromagnet in 82 of 96, made strong magnets' net moments 14% too large on average, and gave moments to 13 of 22 that have no magnetic order. Its competing phases and elements may have used any of our builds. Put on one zero, their energies agreed within 0.13 meV per atom in nine of ten, but about one magnetic run in fifty ended in another state."}, "notes": ["The moments are spins alone, and a site's is that within a sphere whose radius is about 0.4 of its atom's shortest bond.", "The values with spin–orbit coupling rest on a further run, with no atom moved and the spins started along c. All the others leave it out.", "Plain r²SCAN's moments in the antiferromagnetic metals that we tested were about right where the measured ones are large, but 1 to 2 μB too high where those are about 2 μB or less. Plain r²SCAN also gives moments, small or large, to many metals that have no magnetic order.", "r²SCAN's large moments on Mn made several metals' volumes over 5% too large in our tests."], "caution": "Some of these results are doubtful; see the notes after them.", "values": {"magnetic_order": "antiferromagnetic", "kind_of_order_is_decided_in_this_method": true, "net_moment_μB_per_formula_unit": 0.0, "site_moments_μB": {"Mn": [4.15, -4.15]}, "with_spin_orbit": {"sizes_of_spin_moments_μB": {"Mn": 4.14}}, "without_it_on_the_same_k_points": {"sizes_of_spin_moments_μB": {"Mn": 4.14}}, "list_of_orders": [{"order": "spins opposed in all of the Mn–Mn pairs at 2.93 Å, none at 3.82 Å and none at 4.86 Å", "energy_meV_per_magnetic_atom": -35}, {"order": "the ground state's order (spins opposed in all of the Mn–Mn pairs at 2.93 Å, 1/3 at 3.82 Å and 2/3 at 4.86 Å)", "energy_meV_per_magnetic_atom": -29}, {"order": "spins opposed in all of the Mn–Mn pairs at 2.93 Å, 2/3 at 3.82 Å and none at 4.86 Å", "energy_meV_per_magnetic_atom": -28}, {"order": "parallel spins", "energy_meV_per_magnetic_atom": 0}]}, "structure": {"cell": {"a": 7.243, "c": 2.841}, "sites": [["Mn", "3f", 0.3915, 0, 0], ["Pd", "2d", "1/3", "2/3", 0.5], ["Au", "3g", 0.7633, 0, 0.5]], "relaxed_in": "r²SCAN", "starting_structure": "a calculated one from the Alexandria database"}, "ground_state": {"method": "r²SCAN", "program": "dft", "energy_above_hull_meV_per_atom": 60}, "notes_on_the_results": {"notes": ["By their coarse meshes of k-points, the list's energies can be several meV off.", "Spins are opposed in all of the Mn–Mn pairs at 2.84 Å and in 1/3 at 3.87 Å. The spins form (101) layers 1.3 Å apart, two up and two down.", "This is the lowest state found from eight collinear starts. The list's distances and energies, per Mn, are from rougher runs with fewer k-points, on the structure relaxed from parallel spins. With the two compared states relaxed and with the full k-points, this state lies 46 meV per Mn below parallel spins. The order that is lowest in the list ends 1.0 meV per Mn above this one. The list leaves out further states, from 0.0 up.", "In its magnetic order, a distortion strains the crystal by up to 0.6% and shifts atoms by up to 0.05 Å, which is averaged out in the structure that is given."]}}